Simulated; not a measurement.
{"formula": "CaTeO3", "space_group": "P2_1", "property": "lattice thermal conductivity", "of": {"temperature_K": 300}, "method": {"name": "the phonons' Boltzmann equation with three-phonon, four-phonon and isotope scattering, and wave-like tunnelling between branches, on forces from r²SCAN", "program": "The DFT code, phono3py 4.13 and FourPhonon 1.3, with our own scripts for the force constants", "known_error": "In our test of r²SCAN near 300 K on 7 crystals with such strongly damped phonons, it was typically a factor of 1.4 from the measured value, and mostly too low."}, "notes": ["The crystal is taken as perfectly ordered, and any mixing of its elements on one kind of site, as in a solid solution, would usually lower the conductivity, and greatly if their masses differ widely.", "The conductivity is a mean over directions, for the perfect lattice as it is at 0 K, whether or not that survives to this temperature.", "The force constants were fitted to the forces in 142 randomly displaced supercells, with Born charges found by perturbation theory with r²SCAN.", "The strongest bonds set the cubic forces' share, which says little of a loosely held atom.", "The carriers' medians are weighted by the heat that each mode carries, and that of the free path needn't be the product of the other two. These medians follow whichever modes still carry the heat, so more scattering can raise them.", "Branches are counted from the lowest at each wavevector.", "The phonons' mesh has 225 wavevectors, and a listed mode's share of the heat is that of all its equivalent wavevectors together. The modes nearest Γ also stand for the longer waves that the mesh misses, so their shares, and those of the lowest frequencies, depend on the mesh.", "Tunnelling between branches is in the conductivity, and is left out of the shares of the heat and of the medians.", "An element's sites are numbered in the order in which the structure lists them.", "Wavevectors q are in the reciprocal axes of the conventional cell.", "The values leave out spin–orbit coupling.", "The remaining notes are on the crystal's structure and ground state.", "A real form can lie above another if it is made at high pressure or temperature. DFT can also misrank two forms, as r²SCAN puts rutile above anatase, and hcp Co above bcc.", "The gap in r²SCAN is typically 20 to 30% too narrow, by our tests."], "caution": "Some of these results are doubtful; see the notes after them.", "structure": {"cell": {"a": 8.517, "b": 5.684, "c": 11.34, "beta": 110.09}, "sites": [["Ca", "2a", 0.0021, 0, 0.132], ["Ca", "2a", 0.0216, 0.9279, 0.6171], ["Ca", "2a", 0.297, 0.9829, 0.9474], ["Te", "2a", 0.2542, 0.4926, 0.1704], ["Te", "2a", 0.3069, 0.9059, 0.4728], ["Te", "2a", 0.3304, 0.4217, 0.7529], ["O", "2a", 0.0749, 0.395, 0.217], ["O", "2a", 0.1527, 0.2334, 0.7575], ["O", "2a", 0.1531, 0.726, 0.0513], ["O", "2a", 0.1719, 0.1454, 0.4952], ["O", "2a", 0.1821, 0.6733, 0.5157], ["O", "2a", 0.2061, 0.2572, 0.0474], ["O", "2a", 0.2372, 0.6952, 0.7944], ["O", "2a", 0.2397, 0.8764, 0.2997], ["O", "2a", 0.4701, 0.3127, 0.9104]], "relaxed_in": "r²SCAN", "starting_structure": "a calculated one from the Materials Project"}, "values": {"conductivity_W_per_m_K": 1.0, "conductivity_by_axis_W_per_m_K": {"a": 0.71, "b": 1.2, "c": 1.3}, "principal_conductivities_W_per_m_K": [0.65, 1.2, 1.3], "isotopically_pure_conductivity_W_per_m_K": 1.0, "conductivity_in_100_nm_grains_W_per_m_K": 0.88, "conductivity_by_axis_within_one_100_nm_grain_W_per_m_K": {"a": 0.58, "b": 1.1, "c": 1.0}, "frequency_below_which_heat_is_carried_in_100_nm_grains_cm-1": {"50%": 31, "90%": 150}, "percent_of_heat_by_the_lowest_three_branches_in_100_nm_grains": 74, "lattice_thermal_diffusivity_mm2_per_s": 0.54, "isochoric_heat_capacity_MJ_per_m3_K": 1.92, "heat_carriers": {"median_free_path_nm": 25, "median_speed_km_per_s": 2.0, "median_lifetime_ps": 12, "percent_of_heat_capacity_that_carries_half_the_heat": 0.3}, "frequency_below_which_heat_is_carried_cm-1": {"50%": 28, "90%": 94}, "percent_of_heat_by_frequency_cm-1": {"0 to 25": 35, "25 to 50": 46, "50 to 75": 7, "75 to 100": 3, "100 to 125": 1, "125 to 150": 1, "150 to 175": 1, "175 to 200": 1, "200 to 225": 1, "225 to 250": 1, "over 250": 5}, "percent_of_heat_by_branch": {"1": 25, "2": 28, "3": 28, "4": 3, "5": 2, "6": 1, "7 to 90": 13}, "modes_that_carry_the_most_heat": [{"branch": 3, "at": "q = (0, 0, 1/5)", "equivalent_wavevectors": 2, "frequency_cm-1": 28, "speed_km_per_s": 4.2, "lifetime_ps": 21, "percent_of_heat": 6.5}, {"branch": 3, "at": "q = (1/5, 0, −1/5)", "equivalent_wavevectors": 2, "frequency_cm-1": 29, "speed_km_per_s": 3.8, "lifetime_ps": 13, "percent_of_heat": 4.3}, {"branch": 1, "at": "q = (0, 0, 1/5)", "equivalent_wavevectors": 2, "frequency_cm-1": 13, "speed_km_per_s": 2.0, "lifetime_ps": 53, "percent_of_heat": 3.9}, {"branch": 2, "at": "q = (0, 1/9, 1/5)", "equivalent_wavevectors": 4, "frequency_cm-1": 26, "speed_km_per_s": 2.7, "lifetime_ps": 15, "percent_of_heat": 3.7}, {"branch": 2, "at": "q = (1/5, 1/9, −1/5)", "equivalent_wavevectors": 4, "frequency_cm-1": 29, "speed_km_per_s": 2.7, "lifetime_ps": 13, "percent_of_heat": 3.3}, {"branch": 2, "at": "q = (0, 1/9, 0)", "equivalent_wavevectors": 2, "frequency_cm-1": 16, "speed_km_per_s": 2.4, "lifetime_ps": 27, "percent_of_heat": 3.0}, {"branch": 3, "at": "q = (1/5, 0, 0)", "equivalent_wavevectors": 2, "frequency_cm-1": 22, "speed_km_per_s": 2.5, "lifetime_ps": 20, "percent_of_heat": 3.0}, {"branch": 2, "at": "q = (0, 0, 1/5)", "equivalent_wavevectors": 2, "frequency_cm-1": 15, "speed_km_per_s": 2.2, "lifetime_ps": 31, "percent_of_heat": 2.8}], "heat_capacity_weighted_anharmonic_linewidth_percent_of_frequency": 6.3, "cubic_forces_at_classical_thermal_displacements_percent_of_harmonic": 17, "four_phonon_percent_of_heat_carrying_phonons_scattering": 15, "tunnelling_percent_of_conductivity": 39}, "ground_state": {"method": "r²SCAN", "program": "dft", "energy_above_hull_meV_per_atom": 16, "magnetic_order": "none"}, "notes_on_the_results": {"notes": ["The direction of the lowest principal value lies 2° from the normal to b and c.", "The conductivity would be 11% higher without four-phonon scattering, and unchanged in the relaxation-time approximation.", "Our own correction for the longest sound waves, which phono3py's mesh samples poorly, gives 13% of the conductivity.", "The grains' walls are taken to scatter every phonon. The conductivity in grains includes 0.41 W/(m K) of tunnelling, which was calculated again with the walls' scattering added to the modes' widths. The values by axis within one grain include tunnelling.", "Tunnelling isn't calculated again for the mean values without four-phonon scattering and with one isotope of each element, but is held at 0.40 W/(m K).", "By the fitted force constants, the lowest optical mode at Γ is 49 cm⁻¹, with 63% of its kinetic energy on Te (27% on Te2 and 18% on Te1), 25% on O and 13% on Ca; and the lowest mode of the waves that double the cell, at q = (0, 0, 1/2), is 25 cm⁻¹, with 60% of its kinetic energy on Te (32% on Te1 and 17% on Te3), 25% on O and 15% on Ca. Under 40 cm⁻¹ the fit can be off by tens of cm⁻¹, and can hide a weak instability. A mode can be low because its atoms are heavy, so these shares needn't show which atom is held most loosely.", "At 300 K its phonons are strongly damped. Heat then also shifts their frequencies, which is left out, and can change the value by a third or more.", "A separate calculation of its harmonic spectrum, by frozen waves, found no imaginary mode at its own wavevectors.", "The remaining notes are on the crystal's structure and ground state.", "The crystal lies 16 meV per atom above another structure of this formula, in space group P4_3."]}, "run_times": {"this_property": ["Drawing of randomly displaced supercells: 5 s on 4 vCPUs (AMD EPYC).", "r²SCAN single point, 97 runs: from 15 s (90 atoms, 3 k-points) to 5.5 min (150 atoms, 2 k-points) on 4 vCPUs, summing to 2.1 h.", "r²SCAN single point, 46 runs: from 6 s (90 atoms, 2 k-points) to 73 s (150 atoms, 6 k-points) on 16 vCPUs, summing to 18 min.", "r²SCAN single point, 3 runs (120 atoms): from 3 s (4 k-points) to 4 s (6 k-points) on one H100 GPU, summing to 10 s.", "r²SCAN DFPT permittivity and Born charges with their ground state (30 atoms, 24 k-points, further k-points of its own for the field's response): 5.6 min on 4 vCPUs (AMD EPYC 7R43).", "phono3py and FourPhonon, phonon Boltzmann transport with three-phonon scattering and randomly sampled four-phonon processes, after a fit of force constants to given forces (30 atoms, 225 three-phonon q-points): 27 min on 32 vCPUs (Intel Xeon).", "Together these used 28 vCPU-hours and 10 s of an H100."]}}